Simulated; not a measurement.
{"formula": "Sb2AsS2", "space_group": "C2/m", "property": "point defect", "of": {"defect": "Br on S's site", "site": ["S", "4i", 0.2037, 0, 0.7369]}, "method": {"name": "HSE06 supercell at one k-point, with the atoms held where r²SCAN+rVV10 left them after a search in PBEsol, and corrected for its size", "program": "VASP 6.6.1, with our DFT code for the band gap and the permittivities, and pydefect 0.10.1 for the correction", "known_error": "Twenty donors' levels were 0.13 eV from measured ones on average, but the eight deeper than 0.1 eV were 0.3 off and the worst 1.2."}, "notes": ["A DX centre isn't ruled out, since the search has missed that deep state of charge −1 in other such donors. Only the nearest neighbours are listed, so longer bonds may be left out.", "A shallow level's depth isn't the hybrid's own, since the model takes its mass and permittivity from the study in r²SCAN."], "caution": "Some of these results are doubtful; see the notes after them.", "values": {"host_band_gap_eV": 0.64, "stable_charges": [1, 0], "further_charges_may_be_stable": true, "transition_levels": [{"charges": "+1/0", "above_valence_band_eV": 0.64, "below_conduction_band_eV": 0.0, "kind": "shallow donor"}]}, "structure": {"cell": {"a": 10.886, "b": 3.95, "c": 12.747, "beta": 116.44}, "sites": [["Sb", "4i", 0.0499, 0, 0.3301], ["Sb", "4i", 0.1909, 0, 0.1011], ["As", "4i", 0.3949, 0, 0.5117], ["S", "4i", 0.2037, 0, 0.7369], ["S", "4i", 0.3996, 0, 0.0747]], "relaxed_in": "r²SCAN+rVV10", "starting_structure": "a measured one from the Crystallography Open Database"}, "ground_state": {"method": "r²SCAN+rVV10", "program": "our DFT code", "energy_above_hull_meV_per_atom": 0, "magnetic_order": "none"}, "notes_on_the_results": {"notes": ["Charges from +1 to −1 were calculated, in a supercell of 50 atoms whose images lie 10.9 Å apart. There, at one mean-value k-point, away from Γ, VASP relaxed ten defect structures with PBEsol, and then, with r²SCAN+rVV10, the best at each charge that the defect held. A relaxation stops, often at its first step in the second functional, once it is predicted to gain under 4 meV more in the first or 8 meV in the second, and that gain is counted. One that runs out of steps may have up to 50 meV left. The size correction (after Kumagai and Oba) uses a static permittivity of 15 to over 200 by axis. Of two sites it is on the one that is lowest at a charge of +1, by 0.17 eV in PBEsol. Its other charges were started only there, and on another site its levels may differ.", "VASP then ran HSE06 on three of the defect's structures and on the perfect cell, with the atoms held. Those are the states that were stable in r²SCAN or might become so, and the hybrid hasn't tested any other charge. The valence-band top is the perfect cell's highest level, moved by r²SCAN's step from its k-point to the true top, and the gap of 0.6 eV is HSE06's by our DFT code. These values leave out spin–orbit coupling, which narrows the ground state's gap by 0.03 eV.", "As the Fermi level rises through the gap, the defect's charge goes from +1 to 0. (+1/0) is shallow: no deeper state of its electron was found, and a hydrogen-like model with a calculated band mass of 0.22 free-electron masses binds it by under 0.01 eV. No negative state was found to be stable in the gap (though the crossing (+1/−1) lies only 0.13 eV inside the conduction band).", "Counting from the valence-band top, the study from r²SCAN+rVV10's energies, in the same gap, has (+1/0) shallow, under 0.01 eV from the conduction-band bottom by a hydrogen-like model.", "At a charge of +1, it has 3 Sb at 2.94 to 3.00 Å and 2 As at 3.41 Å, where S had 3 Sb at 2.50 to 2.71 Å and 2 As at 3.47 Å.", "In HSE06 some of the charge is in a band at a charge of 0, so that state is left out.", "These further numbers aren't settled. A state at a charge of 0 isn't counted, since some of the charge is in a band. If it is counted, then by HSE06's own states, at +1, 0 and −1, (+1/0) lies 0.38 eV inside the conduction band. The energy of so spread an electron depends on the cell. At its one k-point, the perfect crystal's lowest empty level lies 0.58 eV above the conduction-band bottom, and the electron gains up to 0.11 eV by exchange with itself.", "The remaining notes are on the crystal's structure and ground state.", "In r²SCAN+rVV10, a gap as narrow as this crystal's is often half the real one, or less."]}, "run_times": {"this_property": ["Our DFT code, r²SCAN single point, 2 runs (10 atoms): 4 s (36 k-points) and 11 s (180 k-points) on 4 vCPUs (AMD EPYC).", "Our DFT code, r²SCAN single point with band energies (10 atoms, 120 k-points, bands at 169 k-points): 8 s on 16 vCPUs (AMD EPYC).", "Our DFT code, r²SCAN single point with band energies, 4 runs (10 atoms): from 10 s (120 k-points, bands at 10 k-points) to 22 s (108 k-points, bands at 4 k-points) on 4 vCPUs, summing to 54 s.", "Our DFT code, HSE06 single point with band energies (10 atoms, 100 k-points, bands at 3 k-points): 41 min on 16 vCPUs (AMD EPYC).", "Our DFT code, r²SCAN DFPT Γ-point phonons, permittivity and Born charges with their ground state (10 atoms, 180 k-points, 288-point k-mesh for the field's response in a reduced basis): 28 min on 16 vCPUs (AMD EPYC).", "Our DFT code, r²SCAN DFPT Γ-point phonons with their ground state (10 atoms, 735 k-points): 35 min on 16 vCPUs (AMD EPYC).", "pydefect, finite-size charge corrections, 11 runs: 2 to 3 s each on 4 vCPUs (Intel Xeon), summing to 24 s.", "Its runs, timed or not, include those on the perfect crystal, and the semilocal search for the defect's structures."]}}